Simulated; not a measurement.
{"formula": "RbBiS2", "space_group": "R-3m", "property": "orbital make-up of the electronic states", "method": {"name": "r²SCAN+rVV10, with Löwdin's projections of the states", "program": "our DFT code", "known_error": "In our tests on 61 crystals, our DFT code and VASP agreed within 0.05 eV on a centre and 1 point on a share nine times in ten, but another choice of orbitals often changes a share by 10 to 60% of itself, and typically moves a centre by 0.1 eV, or by 0.3 for an early metal's d and 0.7 for a metal's p."}, "notes": ["Our DFT code projects the states on free atoms' orbitals, made orthogonal by Löwdin's method, and our own script averages over energy, so counts and shares are approximate.", "A shell's centre is the mean energy of the middle 80% of its filled states, over all its element's atoms, and its marks are the means around their 10% and 90% points. Its count includes its share of the bonds, so a formally empty shell has one too.", "Energies are from the valence-band top, and states are counted down to −17 eV. A shell may have gaps between its marks, so its centre is a mean and needn't be a level. Weight in a distant band can pull a mark far out, and the centre too.", "The shares of the highest filled and the lowest empty state are means over any states that are degenerate with them. Those within 0.3 eV can differ, since a flatter band nearby can outweigh that state.", "The rest of the states lies in shells that aren't named, such as most elements' outer s, or in no orbital, as between the atoms. Most metals' empty p shells aren't projected on, so their neighbours' counts and shares take in part of that weight.", "These states are calculated without spin–orbit coupling, which would split Bi 6p and Rb 4p.", "The remaining notes are on the crystal's structure and ground state.", "Without spin–orbit coupling, the gap in r²SCAN+rVV10 of a compound of Pb, Bi or Po can be far wider than the real one, as it is in PbTe and Bi₂Te₃.", "With spin–orbit coupling a gap in r²SCAN+rVV10 is usually too narrow, so it needn't be nearer the real one than the gap without."], "caution": "The crystal's structure or ground state is in some doubt; see the notes after the results.", "values": {"filled_shells": {"Rb 4p": {"electrons_per_atom": 6.0, "centre_eV": -10.35, "lower_mark_eV": -10.7, "upper_mark_eV": -10.1}, "Bi 6s": {"electrons_per_atom": 2.0, "centre_eV": -9.44, "lower_mark_eV": -12.9, "upper_mark_eV": -2.3}, "Bi 6p": {"electrons_per_atom": 2.1, "centre_eV": null, "lower_mark_eV": null, "upper_mark_eV": -2.0}, "S 3p": {"electrons_per_atom": 4.9, "centre_eV": -1.6, "lower_mark_eV": -3.9, "upper_mark_eV": -0.3}}, "shares_within_0.3_eV_of_the_valence_band_top_percent": {"S 3p": 84, "Bi 6s": 12, "the rest": 3}, "shares_within_0.3_eV_of_the_conduction_band_bottom_percent": {"Bi 6p": 69, "S 3p": 7, "the rest": 24}, "shares_of_the_highest_filled_state_percent": {"S 3p": 85, "Bi 6s": 13, "the rest": 3}, "shares_of_the_lowest_empty_state_percent": {"Bi 6p": 70, "S 3p": 1, "the rest": 30}}, "structure": {"cell": {"a": 4.131, "c": 23.009}, "sites": [["Rb", "3a", 0, 0, 0], ["Bi", "3b", 0, 0, 0.5], ["S", "6c", 0, 0, 0.2345]], "relaxed_in": "r²SCAN+rVV10", "starting_structure": "a calculated one from the Materials Project"}, "ground_state": {"method": "r²SCAN+rVV10", "program": "our DFT code", "energy_above_hull_meV_per_atom": 0, "magnetic_order": "none"}, "notes_on_the_results": {"notes": ["Part of Bi 6p lies far down, among the s bands, which pull its lower mark down to −11.5 eV, and can pull its centre too, which comes out at −3.75 eV, so neither is given as a value.", "The highest energy at which Rb 4p holds most of the states is −9.98 eV, with no empty range between that and the next filled states.", "The remaining notes are on the crystal's structure and ground state.", "Learned potentials relaxed some other structures of this formula and put them higher, and DFT didn't calculate them, so one may still be lower."]}, "run_times": {"this_property": ["Our DFT code, r²SCAN+rVV10 single point with density of states (4 atoms, 7×7×7 k-mesh, 16×16×16 k-mesh for the density of states): 13 s on 16 vCPUs (AMD EPYC)."]}}